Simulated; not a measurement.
{"formula": "BaGa2", "space_group": "P6/mmm", "property": "surface energy and work function", "of": {"face": "(1 0 -1 0)", "termination": "half a plane of Ba, with Ga at 1.27 Å beneath it as cut"}, "method": {"name": "r²SCAN on a slab", "program": "dft", "known_error": "In our r²SCAN tests, work functions were 0.2 eV too low on average and up to 0.7 (37 faces of 16 crystals), and five elements' mean surface energies within 21% of measurement; compounds' are untested."}, "notes": ["Those differ slightly, which adds to the error of any difference between the runs, and can by itself fail a check.", "The surface stress is rough: in our test on one face of a metal, it went from 0.8 to 1.9 N/m with the mesh and the thickness.", "The cut leaves half of one plane on each side, and a face that ends in a whole plane can have very different values.", "The cut breaks 26.5 Ba–Ga (3.62 Å), 8.8 Ba–Ba (4.41 Å) and 4.4 Ga–Ga (2.55 Å) bonds per nm², for the two new faces together.", "The slab is bare and stoichiometric. A learned potential (PET-OMat) chose its cut and starting positions, from which r²SCAN relaxed it. A reconstruction may have been missed, and no other thickness was tried."], "caution": "The crystal's structure or ground state is in some doubt; see the notes after the results.", "structure": {"cell": {"a": 4.411, "c": 5.14}, "sites": [["Ba", "1a", 0, 0, 0], ["Ga", "2d", "1/3", "2/3", 0.5]], "relaxed_in": "r²SCAN", "starting_structure": "a calculated one from the Materials Project", "slab": {"atoms": 24, "thickness_A": 15.3, "surface_cell": {"a": 4.41, "b": 10.28, "gamma": 90.0}}}, "values": {"surface_energy_J_per_m2": 0.89, "work_function_eV": 2.12, "tensile_surface_stress_averaged_over_directions_N_per_m": -0.2, "outer_atoms_move_out_from_slab_middle_A": {"Ba": -0.06}}, "ground_state": {"method": "r²SCAN", "program": "dft", "energy_above_hull_meV_per_atom": 0, "magnetic_order": "none"}, "notes_on_the_results": {"notes": ["The remaining notes are on the crystal's structure and ground state.", "Learned potentials relaxed some other structures of this formula and put them higher, and DFT didn't calculate them, so one may still be lower."]}, "run_times": {"this_property": ["The learned potential PET-OMat, first guess at the structure, which DFT may not use (3 atoms): 8 s on 4 vCPUs (Intel Xeon).", "The learned potential PET-OMat, screening and relaxations of candidate slabs, 3 runs (at most 112 atoms): from 21 s (1 face) to 3.4 min (12 faces) on 16 vCPUs (AMD EPYC), summing to 4.2 min.", "r²SCAN relaxation in a fixed cell, 3 runs (cell with vacuum): from 17 s (15 atoms, 81 k-points, 4 steps) to 41 s (24 atoms, 36 k-points, 4 steps) on 16 vCPUs (AMD EPYC), summing to 85 s.", "r²SCAN relaxation in a fixed cell (9 atoms, 81 k-points, cell with vacuum, 5 steps): 26 s on 4 vCPUs (AMD EPYC).", "r²SCAN single point, 3 runs: from 17 s (6 atoms, 1,352 k-points) to 57 s (24 atoms, 78 k-points, cell with vacuum) on 16 vCPUs (AMD EPYC), summing to 1.8 min.", "r²SCAN single point, 4 runs: from 11 s (3 atoms, 13×13×13 k-mesh) to 53 s (3 atoms, 2,288 k-points) on 4 vCPUs (AMD EPYC), summing to 2.2 min.", "r²SCAN single point (18 atoms, 104 k-points, cell with vacuum): 42 s on 16 vCPUs (AMD EPYC).", "Together these used 2.3 vCPU-hours.", "These runs were for 4 cuts of its faces together."]}}